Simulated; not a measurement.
{"formula": "KMgAsO4·6H2O", "space_group": "Pmn2_1", "property": "effective masses", "method": {"name": "r²SCAN+rVV10 without spin–orbit coupling or phonons, as the bare bands' conductivity masses, averaged over each edge's carriers at 300 K", "program": "The DFT code and BoltzTraP2 26.3.1", "known_error": "We have no test on bands as narrow as its holes', whose masses depend strongly on the functional, and whose real carriers often hop as small polarons, while in our tests the electrons' masses of 12 semiconductors were 8% off HSE06's."}, "notes": ["The layers lie in the ac plane.", "A carrier's mass is the harmonic mean over directions.", "The distance to the next band is the least at one k-point, among the states within 0.1 eV of the edge.", "A density-of-states mass gives the effective density of states at 300 K, and can lie under the conductivity mass where a band isn't parabolic.", "Coordinates of k are in the reciprocal axes of the conventional cell.", "The remaining notes are on the crystal's structure and ground state.", "The gap in r²SCAN+rVV10 is typically 20 to 30% too narrow, by our tests."], "structure": {"cell": {"a": 7.19, "b": 6.21, "c": 10.773}, "sites": [["K", "2a", 0, 0.0976, -0.0052], ["Mg", "2a", 0, 0.1382, 0.3254], ["H", "4b", 0.1016, 0.7937, 0.4681], ["H", "4b", 0.1113, 0.4905, 0.1968], ["H", "4b", 0.1812, 0.8937, 0.6961], ["H", "4b", 0.1846, 0.6647, 0.9147], ["H", "4b", 0.1899, 0.2905, 0.5293], ["H", "4b", 0.2446, 0.865, 0.2054], ["As", "2a", 0, 0.501, 0.7235], ["O", "2a", 0, 0.3975, 0.2067], ["O", "2a", 0, 0.505, 0.8803], ["O", "2a", 0, 0.7542, 0.6654], ["O", "2a", 0, 0.8305, 0.4134], ["O", "4b", 0.1928, 0.3741, 0.6712], ["O", "4b", 0.2042, 0.0182, 0.2107], ["O", "4b", 0.2138, 0.2377, 0.4431]], "relaxed_in": "r²SCAN+rVV10", "starting_structure": "a calculated one from the Materials Project"}, "values": {"electron_mass_mₑ": 0.52, "electron_masses_by_direction_mₑ": {"along a": 0.51, "along c": 0.52, "along b": 0.54}, "electron_mass_within_layers_mₑ": 0.52, "electron_density_of_states_mass_mₑ": 0.52, "effective_density_of_conduction_states_at_300_K_per_cm3": 9.3e+18, "conduction_bottom_at": "Γ", "distance_to_the_next_conduction_band_eV": 1.14, "hole_mass_mₑ": 27, "hole_masses_by_direction_mₑ": {"along a": 19, "along b": 26, "along c": 49}, "hole_mass_within_layers_mₑ": 28, "hole_density_of_states_mass_mₑ": 18, "effective_density_of_valence_states_at_300_K_per_cm3": 2e+21, "valence_top_at": "near k = (0.38, 0.5, 0.06)", "distance_to_the_next_valence_band_eV": 0.0}, "ground_state": {"method": "r²SCAN+rVV10", "program": "dft", "energy_above_hull_meV_per_atom": 22, "magnetic_order": "none"}, "run_times": {"this_property": ["r²SCAN+rVV10 single point with band energies, 6 runs (50 atoms, 24 k-points): from 9 s (bands at 1 k-point) to 84 s (bands at 320 k-points) on 16 vCPUs (AMD EPYC), summing to 4.6 min.", "BoltzTraP2, band interpolation and Boltzmann transport (50 atoms, 7 bands, 228 irreducible k-points): 3 s on 4 vCPUs (Intel Xeon).", "Together these used 74 vCPU-minutes."]}}